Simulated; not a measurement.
{"formula": "KCu2H3S2O10", "space_group": "C2/m", "property": "lattice thermal conductivity", "of": {"temperature_K": 300}, "method": {"name": "harmonic phonons by finite displacements in r²SCAN", "program": "Our DFT code for the forces and phonopy 4.13 for the interpolation, with our own scripts for the force constants and sums", "known_error": "In our tests of r²SCAN, 11 of 136 crystals with a measured structure had an imaginary mode, and in 7 crystals whose lowest mode was at 20i to 73i cm⁻¹, VASP's lay within 9 cm⁻¹ of it."}, "notes": ["The remaining notes are on the crystal's structure and ground state.", "r²SCAN can choose the wrong magnetic order, or give one to a crystal that really has none."], "caution": "Some of these results are doubtful; see the notes after them.", "values": {"conductivity_W_per_m_K": null}, "structure": {"cell": {"a": 8.958, "b": 6.248, "c": 7.71, "beta": 118.23}, "sites": [["K", "2a", 0, 0, 0], ["Cu", "4f", 0.25, 0.25, 0.5], ["H", "2c", 0, 0, 0.5], ["H", "4i", 0.202, 0, 0.7152], ["S", "4i", 0.4211, 0, 0.2115], ["O", "4i", 0.1531, 0, 0.5718], ["O", "4i", 0.3138, 0, 0.9993], ["O", "4i", 0.318, 0, 0.315], ["O", "8j", 0.031, 0.3041, 0.2699]], "relaxed_in": "r²SCAN", "starting_structure": "a calculated one from the Materials Cloud three-dimensional crystals database, as copied in the data set Massive Atomic Diversity"}, "ground_state": {"method": "r²SCAN", "program": "our DFT code", "energy_above_hull_meV_per_atom": 0, "magnetic_order": "antiferromagnetic"}, "notes_on_the_results": {"notes": ["No conductivity was calculated, since the Boltzmann equation needs every phonon to be real.", "There are imaginary modes at 6 of the 6 wavevectors that were calculated. The lowest calculated mode is 616i cm⁻¹ at Γ. It has 77% of its kinetic energy on H, 13% on O and 11% on Cu. H moves furthest. So the crystal would distort at 0 K, unless zero-point motion prevents it. Heat can make such a structure stable, which harmonic phonons can't show.", "The remaining notes are on the crystal's structure and ground state.", "In rougher runs, whose k-points may differ, another magnetic order lies only 2.0 meV per Cu above the one that is given, and has a gap in r²SCAN that is about 0.3 eV narrower.", "Without a U, the gap in r²SCAN of a compound with moments on an open d shell can be several times too narrow."]}, "run_times": {"this_property": ["Our DFT code, r²SCAN single point, 152 runs (spin-polarised): from 16 s (18 atoms, 128 k-points) to 50 s (36 atoms, 64 k-points) on 16 vCPUs, summing to 85 min.", "Our DFT code, PBEsol+U single point, 4 runs (18 atoms, spin-polarised): from 11 s (32 k-points, light settings) to 19 s (60 k-points) on 4 vCPUs (AMD EPYC), summing to 58 s.", "Our DFT code, PBEsol+U single point (18 atoms, 245 k-points, spin-polarised): 22 s on 16 vCPUs (AMD EPYC).", "Our DFT code, PBEsol+U search for the lowest filling of the orbitals, 2 runs (18 atoms, 16 k-points, spin-polarised, light settings): 9 to 12 s each on 4 vCPUs (AMD EPYC).", "Our DFT code, PBEsol+U relaxation (18 atoms, 60 k-points, spin-polarised, 7 steps): 17 s on 16 vCPUs (AMD EPYC).", "Our DFT code, PBEsol+U single point with band energies, 2 runs (18 atoms, 245 k-points, spin-polarised): 24 s (bands at 216 k-points) and 33 s (bands at 120 k-points) on 16 vCPUs (AMD EPYC).", "Our DFT code, PBEsol+U DFPT permittivity and Born charges with their ground state (18 atoms, 84 k-points, further k-points of its own for the field's response, spin-polarised): 44 s on 16 vCPUs (AMD EPYC).", "phonopy, phonon spectrum and thermal properties from given force constants (18 atoms): 10 s on 4 vCPUs (AMD EPYC).", "phonopy, phonon density of states from given force constants (18 atoms): 6 s on 4 vCPUs (AMD EPYC).", "Together these used 23 vCPU-hours."]}}